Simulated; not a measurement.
{"formula": "MnCoGe", "space_group": "P3m1", "property": "pair of antisites", "of": {"defect": "two of Co, Ge and Mn on each other's sites", "charge": 0}, "method": {"name": "r²SCAN supercell, relaxed in a fixed cell", "program": "dft", "known_error": "It wasn't checked against measurement; in our tests larger cells changed it by up to 0.52 eV, and may change it by more where the two atoms aren't neighbours or leave their sites."}, "notes": ["An element's sites are numbered in the order in which the structure lists them.", "The remaining notes are on the crystal's structure and ground state.", "r²SCAN puts the magnetic metals Cr, Fe and Co too low in energy beside many of their compounds, so one that has been made can seem unstable, most of all where that element is among its competing phases.", "r²SCAN can give a metal moments that are too large, or that the real one lacks, and can choose the wrong order.", "r²SCAN's large moments on Mn made several metals' volumes over 5% too large in our tests."], "caution": "Some of these results are doubtful; see the notes after them.", "values": {"energy_to_exchange_two_nearby_atoms_eV": null}, "structure": {"cell": {"a": 4.05, "c": 5.414}, "sites": [["Mn", "1a", 0, 0, 0], ["Mn", "1a", 0, 0, 0.4982], ["Co", "1b", "1/3", "2/3", 0.218], ["Co", "1c", "2/3", "1/3", 0.7158], ["Ge", "1b", "1/3", "2/3", 0.7558], ["Ge", "1c", "2/3", "1/3", 0.2599]], "relaxed_in": "r²SCAN", "starting_structure": "a calculated one from the Materials Project"}, "ground_state": {"method": "r²SCAN", "program": "dft", "energy_above_hull_meV_per_atom": 66, "magnetic_order": "antiferromagnetic", "kind_of_order_is_decided_in_this_method": false}, "notes_on_the_results": {"notes": ["Another defect let the crystal relax to a form that is 13 meV per atom lower, so the crystal is unstable at 0 K, and these numbers are for the undistorted form.", "Its energy isn't settled. It changes the moments of atoms over 5.0 Å away by up to 0.4 μB, so the supercell has left the crystal's magnetic state. In a supercell of 84 atoms that repeats every 10.7 Å, the calculation gave 0.84 eV for the exchange of Co2–Mn1 (2.80 Å). The cell's net moment changed by 4.66 μB. A lone swap's energy in this crystal may be very different, so nothing here counts as a value. A learned potential (PET-OMat) gave DFT its first guess.", "The remaining notes are on the crystal's structure and ground state.", "The crystal's structure is within 0.1 Å of space group P6_3mc.", "The crystal's relaxation began in space group P6_3/mmc with 6 atoms in the primitive cell, and didn't keep that symmetry.", "The crystal lies 66 meV per atom above another structure of this formula, one built by analogy with a form of MnRhGe, in space group Ima2.", "Another structure of this formula, one from the Materials Project in space group Pnma, lies 45 meV per atom below the crystal.", "The magnetic order is undecided, since the lowest states are too close to rank with confidence.", "Against the structure on which the magnetic orders were first compared, the lowest one's relaxation strains the crystal by up to 1.4% and shifts atoms by up to 0.14 Å."]}, "run_times": {"this_property": ["The learned potential PET-OMat, relaxations of a supercell with an antisite pair (84 atoms, 12 defect positions): 69 s on 16 vCPUs (Intel Xeon).", "r²SCAN relaxation in a fixed cell, 6 runs (84 atoms, 18 k-points, spin-polarised): from 5.0 min (6 steps) to 36 min (26 steps) on 16 vCPUs (AMD EPYC), summing to 92 min.", "r²SCAN single point, 10 runs (spin-polarised): from 2.5 min (12 atoms, 1,260 k-points) to 8.3 min (84 atoms, 18 k-points) on 16 vCPUs, summing to 48 min.", "r²SCAN single point, 2 runs (84 atoms, spin-polarised): 13 s (18 k-points) and 41 s (180 k-points) on one H100 GPU.", "r²SCAN single point (12 atoms, 126 k-points, spin-polarised): 1.9 min on 4 vCPUs (Intel Xeon Platinum 8259CL).", "r²SCAN single point (84 atoms, 180 k-points, spin-polarised): 23 min on 32 vCPUs (Intel Xeon).", "Together these used 50 vCPU-hours and 55 s of an H100.", "Its runs, timed or not, include those on the perfect crystal."]}}